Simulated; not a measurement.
{"formula": "TiO2", "space_group": "I4_1/amd", "property": "a dopant's or impurity's charge states, levels and formation energy", "of": {"defect": "interstitial Si"}, "series": ["Guests between the atoms in TiO2 (I4_1/amd)", "Si between the atoms in different crystals"], "results": {"r²SCAN": {"method": {"name": "r²SCAN supercell at one k-point, searched from several starting structures in PBEsol, corrected for its size, and set against HSE06's band edges, with the energies of the states that are stable or nearly so from a larger supercell of 144 atoms", "program": "VASP 6.6.1 for the supercells and the alignment of the band edges, and our DFT code for the host's permittivities, gap in HSE06 and competing phases, with our own scripts for the search, the relaxations and the size correction", "known_error": "As it's run here, against 10 measured levels of interstitials (all in Si or Ge), this method was 0.08 eV off on average, or 7% of the gap (18% at worst), where guessing mid-gap is 27% off. Any that it didn't find in the gap (2) count as at its edge. That passed our mark. The tests of the method as it's run here weren't blind: the calculation, and our rules for which values count, were refined after results on those cases had been seen, though nothing was fitted to them. Formation energies were checked only for 8 interstitial 3d metals in Si, and were 0.43 eV (16%) from measured ones on average, and mostly too low.", "formation_energies": "They are VASP's, all lowered by 0.27 eV, which is our DFT code's difference from it on single points at a charge of +4, each with its own elements. That is because VASP's PAW files here are lighter."}, "values": {"host_band_gap_in_HSE06_eV": 3.63, "stable_charges": [4, 3, 2, 1, 0], "further_charges_may_be_stable": true, "transition_levels": [{"charges": "+4/+3", "rests_on": "a hydrogen-like model with r²SCAN's band mass", "above_valence_band_eV": 3.56, "below_conduction_band_eV": 0.07, "kind": "shallow donor"}, {"charges": "+3/+2", "rests_on": "a hydrogen-like model with r²SCAN's band mass", "above_valence_band_eV": 3.59, "below_conduction_band_eV": 0.04, "kind": "shallow donor"}, {"charges": "+2/+1", "rests_on": "a hydrogen-like model with r²SCAN's band mass", "above_valence_band_eV": 3.62, "below_conduction_band_eV": 0.02, "kind": "shallow donor"}, {"charges": "+1/0", "rests_on": "a hydrogen-like model with r²SCAN's band mass", "above_valence_band_eV": 3.63, "below_conduction_band_eV": 0.0, "kind": "shallow donor"}], "formation_energy_with_fermi_level_at_valence_band_top_eV": {"+4": -13.47, "+3": -9.9, "+2": -6.31, "+1": -2.69, "0": 0.94}, "formation_energy_with_fermi_level_in_mid_gap_eV": -6.2, "growth_for_these_energies": {"favours_the_defect": "most", "chemical_potentials_from_elements_at_0_K_eV": {"Si": -1.08}, "in_equilibrium_with": ["solid SiO₂ from the Materials Project", "solid Ti₅O₉"]}}, "bader_charges": {"method": "Bader's partition of r²SCAN's density in our DFT code, on VASP's structures and spins, in units of e. They are usually much smaller than formal charges.", "by_the_cell's_charge": {"+4": {"guest": 3.33, "nearest_neighbours": [{"element": "O", "count": 5, "mean_charge": -1.45, "in_the_perfect_crystal": -1.19}]}}}, "second_code": {"method": "Our DFT code repeated the stable states in r²SCAN as single points on VASP's structures and spins, with its own PAW files and its own energies of the elements. It then searched each for a lower electronic state, with the spin free and the atoms held. The structures, the band edges, any change in a larger supercell and any hydrogen-like estimate are taken from the first calculation, so those aren't checked.", "formation_energy_from_the_elements_in_mid_gap": {"VASP_eV": -7.01, "dft_eV": -7.28, "difference_as_percent": -3.9}, "search_by_charge": {"+4": "It found no state more than 0.05 eV lower."}}}, "HSE06": {"method": {"name": "HSE06 supercell at one k-point, with the atoms relaxed from where r²SCAN left them after a search in PBEsol, and corrected for its size, with r²SCAN's changes of energy in a larger supercell of 144 atoms", "program": "Our DFT code, after the semilocal runs in VASP 6.6.1, with our own scripts for the search, the relaxations and the size correction", "known_error": "As it's run here, against 9 measured levels of interstitials (all in Si or Ge), this method was 0.13 eV off on average, or 12% of the gap (28% at worst), where guessing mid-gap is 26% off. Any that it didn't find in the gap (2) count as at its edge. That missed our pass mark, since it lacked over a fifth of the levels. It gave no value for 1 more. The tests of the method as it's run here weren't blind: the calculation, and our rules for which values count, were refined after results on those cases had been seen, though nothing was fitted to them."}, "values": {"host_band_gap_eV": 3.67, "stable_charges": [4, 3, 2, 1, 0], "further_charges_may_be_stable": true, "transition_levels": [{"charges": "+4/+3", "rests_on": "a hydrogen-like model with r²SCAN's band mass", "above_valence_band_eV": 3.6, "below_conduction_band_eV": 0.07, "kind": "shallow donor"}, {"charges": "+3/+2", "rests_on": "a hydrogen-like model with r²SCAN's band mass", "above_valence_band_eV": 3.63, "below_conduction_band_eV": 0.04, "kind": "shallow donor"}, {"charges": "+2/+1", "rests_on": "a hydrogen-like model with r²SCAN's band mass", "above_valence_band_eV": 3.65, "below_conduction_band_eV": 0.02, "kind": "shallow donor"}, {"charges": "+1/0", "rests_on": "a hydrogen-like model with r²SCAN's band mass", "above_valence_band_eV": 3.67, "below_conduction_band_eV": 0.0, "kind": "shallow donor"}]}}, "DD-RSH-CAM": {"method": {"name": "DD-RSH-CAM supercell at one k-point, with the atoms relaxed from where r²SCAN left them after a search in PBEsol, and corrected for its size, with r²SCAN's changes of energy in a larger supercell of 144 atoms", "program": "Our DFT code, after the semilocal runs in VASP 6.6.1, with our own scripts for the search, the relaxations and the size correction", "known_error": "As it's run here, against 9 measured levels of interstitials (all in Si or Ge), this method was 0.23 eV off on average, or 20% of the gap (54% at worst), and mostly too high, where guessing mid-gap is 26% off. Any that it didn't find in the gap (2) count as at its edge. That missed our pass mark, since it lacked over a fifth of the levels. It gave no value for 1 more. The tests of the method as it's run here weren't blind: the calculation, and our rules for which values count, were refined after results on those cases had been seen, though nothing was fitted to them."}, "values": {"host_band_gap_eV": 4.66, "stable_charges": null, "transition_levels": [{"charges": "+4/+3", "above_valence_band_eV": 4.54, "below_conduction_band_eV": 0.12}, {"charges": "+3/+2", "above_valence_band_eV": null, "below_conduction_band_eV": null}, {"charges": "+2/+1", "above_valence_band_eV": null, "below_conduction_band_eV": null}, {"charges": "+1/0", "above_valence_band_eV": null, "below_conduction_band_eV": null}]}}}, "agreement": "The functionals r²SCAN and HSE06 agree that this defect can turn positive (a donor level), and that it is stable at a charge of +4, +3, +2, +1 and 0. A level counts here however deep it is, and needn't dope the crystal. Further charges may be stable in each. The defect has no settled list of charges in DD-RSH-CAM. Of the levels that can be compared, (+4/+3) differs most: r²SCAN, HSE06 and DD-RSH-CAM put it 98%, 98% and 97% of the way up their gaps, and differ by 1% of the gap. In r²SCAN and HSE06 it is taken as shallow, with a hydrogen-like model's depth. Levels that aren't settled in DD-RSH-CAM are left out of this comparison, and may differ more. These results aren't independent: the hybrids start from r²SCAN's structures and spins, or from each other's, and try no other charge, and r²SCAN takes HSE06's band edges.", "formation_energy_from_the_elements_in_mid_gap": {"about": "The guest comes from its element at 0 K, and any atom that it replaces returns to its own, so no compound limits their chemical potentials. The Fermi level is in the middle of HSE06's gap, and each method has its own lowest charge there. The elements have r²SCAN's structures and magnetic orders in each method, but for weak moments and moves worth under 0.05 eV, and any change that r²SCAN found in a larger supercell is added in each. Unless it's noted otherwise, the r²SCAN and rev-vdW-DF2 values are VASP's, shifted by our DFT code's difference from it on single points in r²SCAN. The HSE06 value comes from the same code and supercells as its levels, with no dispersion forces. The rev-vdW-DF2 value comes from single points in VASP on r²SCAN's structures and spins, at each charge within 0.5 eV of the lowest in r²SCAN. HSE06's and rev-vdW-DF2's formation energies haven't been checked against measurements. The shift of VASP's values is 0.27 eV downwards.", "r²SCAN": {"program": "VASP, shifted towards our DFT code", "charge": 4, "energy_eV": -7.28}, "HSE06": {"program": "our DFT code", "charge": 4, "energy_eV": -7.9, "by_charge_with_fermi_level_at_valence_band_top_eV": {"+4": -15.24}}, "rev-vdW-DF2": {"program": "VASP, shifted towards our DFT code", "charge": 4, "energy_eV": -6.74}, "agreement": {"on_the_sign": "they agree", "spread_eV": 1.16, "spread_as_percent_of_the_mean_size": 16}}, "explaining_quantities": {"about": "These are for the first supercell, and the charges that came out stable, except those whose energy is only an estimate. Each functional relaxes from the last one's structure, and stops once it's predicted to gain under 8 meV more (16 in r²SCAN, after its first step), so distances may be a few hundredths of an Å off its own minimum, or still the last one's. One k-point can split bonds that should be equal, by as much as 6% for a soft centre in a narrow gap, and so a splitting of that size doesn't show a real distortion. A guest's move off its site may be false too. Orbitals are Kohn–Sham ones at the supercell's one k-point, which misses the band edges, and count from that functional's own valence-band top with no correction for the cell's charge, so they aren't transition levels. The nearest atoms needn't all be bonded.", "host_band_edges_on_r²SCAN's_structure_with_the_mean_potentials_aligned": {"r²SCAN": {"valence_band_top_eV": 0.0, "conduction_band_bottom_eV": 2.51}, "HSE06": {"valence_band_top_eV": -0.63, "conduction_band_bottom_eV": 3.0}}, "host_static_permittivity_in_r²SCAN_principal_values": [27.2, 58.1, 58.1], "r²SCAN": {"moments_and_shares": "within VASP's atomic spheres", "by_charge": {"+4": {"nearest_atoms_Å": {"O": [1.68, 1.69, 1.7, 1.75, 1.76]}, "largest_move_of_a_host_atom_Å": 0.71, "the_cell's_moment_μB": 0, "highest_filled_orbital": {"eV": -0.05, "percent_on_the_guest": 0}, "lowest_empty_orbital": {"eV": 2.94, "percent_on_the_guest": 0}}}}, "HSE06": {"moments_and_shares": "Hirshfeld's and Voronoi's, in our DFT code", "by_charge": {"+4": {"nearest_atoms_Å": {"O": [1.67, 1.69, 1.69, 1.75, 1.76]}, "largest_move_of_a_host_atom_Å": 0.72, "the_cell's_moment_μB": 0, "highest_filled_orbital": {"eV": -0.03, "percent_on_the_guest": 0}, "lowest_empty_orbital": {"eV": 4.17, "percent_on_the_guest": 0}}}}, "DD-RSH-CAM": {"moments_and_shares": "Hirshfeld's and Voronoi's, in our DFT code", "by_charge": {"+4": {"is_settled": false, "nearest_atoms_Å": {"O": [1.66, 1.68, 1.68, 1.74, 1.75]}, "largest_move_of_a_host_atom_Å": 0.75, "the_cell's_moment_μB": 0, "highest_filled_orbital": {"eV": -0.03, "percent_on_the_guest": 0}, "lowest_empty_orbital": {"eV": 5.15, "percent_on_the_guest": 0}}, "+3": {"is_settled": false, "nearest_atoms_Å": {"O": [1.65, 1.68, 1.68, 1.75, 1.75]}, "largest_move_of_a_host_atom_Å": 0.78, "the_cell's_moment_μB": 1, "moment_on_the_guest_μB": 0.0, "highest_filled_orbital": {"eV": 2.62, "percent_on_the_guest": 0}, "lowest_empty_orbital": {"eV": 5.07, "percent_on_the_guest": 0}}}}}, "structure": {"host": {"relaxed_in": "r²SCAN", "relaxed_by": "our DFT code", "origin_choice": 2, "cell": {"a": 3.778, "c": 9.58}, "sites": [["Ti", "4a", 0, 0.75, 0.125], ["O", "8e", 0, 0.25, 0.0823]], "starting_structure": "a measured one from the Crystallography Open Database"}, "defect_in_r²SCAN": {"supercell_vectors_Å": [[0.0, 0.0, 9.58], [-7.555, 7.555, 0.0], [-9.444, -1.889, 4.79]], "the_16_nearest_atoms_from_the_guest_by_charge_Å": {"+4": [["O", 0.0, 0.0, -1.68], ["O", 0.01, 1.55, 0.68], ["O", 0.01, -1.55, 0.68], ["O", -1.75, 0.0, 0.08], ["O", 1.76, -0.01, 0.08], ["Ti", -2.01, 0.02, -1.99], ["Ti", 2.02, -0.03, -1.99], ["Ti", -2.04, -2.01, 0.4], ["Ti", 2.05, 2.0, 0.4], ["Ti", -2.04, 2.02, 0.41], ["Ti", 2.05, -2.02, 0.41], ["O", 2.0, 1.88, -1.55], ["O", -1.99, -1.88, -1.55], ["O", 0.02, 0.0, 3.16], ["O", -2.0, 1.89, -1.55], ["O", 2.02, -1.9, -1.55]]}}}, "notes": {"on all the methods": ["Charges from +4 to 0 were calculated, in a supercell of 72 atoms whose images lie 9.6 Å apart. There, at one mean-value k-point, away from Γ, VASP relaxed 28 defect structures with PBEsol, and then, with r²SCAN, the best at each charge that the defect held. A relaxation stops, often at its first step in the second functional, once it is predicted to gain under 4 meV more in the first or 8 meV in the second (16 after its first step), and that gain is counted. One that runs out of steps may have up to 50 meV left. The size correction (after Kumagai and Oba) uses a static permittivity of 27 to 58 by axis. Of the structures in PBEsol, 4 began from random places, at a charge of +4. Where PBEsol left other forms near the best there, the lowest few were relaxed in r²SCAN too. Last, two in PBEsol began from the best structure of a nearby charge. That stage found no clearly lower state that is counted.", "Only its likeliest places and some random ones were calculated, so a lower one may have been missed.", "A guest that takes a host atom's site, and leaves that atom between the others, can count as this defect too, but the search often misses such forms. The values aren't compared with those of the two as separate defects, which may cost less.", "Only the nearest neighbours are listed, so longer bonds may be left out.", "Every value leaves out spin–orbit coupling, which in r²SCAN hardly changes the host's gap.", "The host was relaxed with its symmetry kept. On a coarser k-mesh that both codes took, VASP's gap with the supercell's PAW files differs from our DFT code's in HSE06 by −0.082 eV (−2.3%), and in DD-RSH-CAM by −0.095 eV (−2.1%). The conduction-band bottom is set by our DFT code's gap, so depths below it from VASP's cells would change by as much against VASP's own.", "DD-RSH-CAM's share of exact exchange comes from the electronic permittivity in r²SCAN, and wasn't made self-consistent. Fitted to the screening in the random-phase approximation on r²SCAN's bands, its inverse range is 1.39 Å⁻¹.", "The search can still miss a lower structure. In 91 settled defects of a random sample, twelve further random starting structures at each charge that they held lowered the least energy at some Fermi level by over 0.1 eV in 11, in r²SCAN's first supercell. The median of those falls was 0.4 eV (17% of the gap), and the largest 1.9 eV. Counting unstable charges too, 27 of 424 states fell by over 0.1 eV. This record's values include no such further random structures.", "To scale any error here, 0.1 eV is 2.8% of this crystal's gap in HSE06. The tests and other runs of ours that the methods' notes cite mostly used earlier builds of the programs."], "on r²SCAN": ["Aligned by the mean electrostatic potential, HSE06's valence-band top lies 0.63 eV below r²SCAN's, and its conduction-band bottom 0.49 eV above r²SCAN's, whose gap is 2.51 eV with the supercell's settings. Unless it is said below, a deep level stays put while those edges move, so its depth changes by that edge's shift.", "With r²SCAN, VASP also relaxed the states that are stable or nearly so in a larger supercell, of 144 atoms whose images lie 12.2 Å apart, and corrected them likewise. That changed their energies by +0.14 eV at +4. The results include those changes, while the structures are the first cell's. Any other charge takes the change of the nearest one that was repeated. Counting from the valence-band top, the first cell alone gave (+4/+3) shallow, about 0.067 eV from the conduction-band bottom by a hydrogen-like model; (+3/+2) shallow, about 0.038 eV from the conduction-band bottom by a hydrogen-like model; (+2/+1) shallow, about 0.017 eV from the conduction-band bottom by a hydrogen-like model; (+1/0) shallow, under 0.01 eV from the conduction-band bottom by a hydrogen-like model. A still larger cell might move the formation energy by up to as much again, either way.", "The level (+4/+3) is shallow: no deeper state of its electron was found by a search that began in PBEsol, and a hydrogen-like model with a calculated band mass of 0.63 free-electron masses binds it by roughly 0.067 eV. The level (+3/+2) is shallow: no deeper state of its electron was found by a search that began in PBEsol, and a hydrogen-like model with a calculated band mass of 0.63 free-electron masses binds it by roughly 0.038 eV. The level (+2/+1) is shallow: no deeper state of its electron was found by a search that began in PBEsol, and a hydrogen-like model with a calculated band mass of 0.63 free-electron masses binds it by roughly 0.017 eV. The level (+1/0) is shallow: no deeper state of its electron was found by a search that began in PBEsol, and a hydrogen-like model with a calculated band mass of 0.63 free-electron masses binds it by under 0.01 eV.", "At a charge of +4, it has 5 O at 1.68 to 1.76 Å, and one O atom has moved 0.7 Å towards it.", "From its element at 0 K, whatever else that would form, it costs 1.08 eV less.", "No run was made at a negative charge, since the search stops where PBEsol shows no level of the defect's own for more electrons, so such a state isn't ruled out.", "O₂ is taken as no richer than at 1000 K and 1 bar, and all else is at 0 K. With the Fermi level less than 3.37 eV above the valence-band top its energy is below zero, so it would form until it had pushed the Fermi level back.", "In such a compound of Ti, HSE06's gap may be too wide as well as too narrow, and the levels' depths err with it. The edges' error also passes into the formation energies of charged states, and of those with a shallow or localised carrier.", "The chemical potentials rest on energies at 0 K in r²SCAN, by our DFT code, of the elements, the host and any competing phases, each relaxed within its symmetry and searched for lower magnetic states in small cells. Those phases were picked from lists of known and predicted crystals by earlier calculations and learned potentials' estimates, so one may have been missed. Unmeasured cells that seem to be only the host with a little of the guest weren't counted."], "on HSE06": ["Our DFT code then relaxed the perfect cell and four of the defect's structures in HSE06, on the same lattice. The perfect cell's atoms moved by up to 0.01 Å, which gained 0.06 eV, and the defect's structures were given the same moves beforehand. The valence-band top and the gap of 3.67 eV are HSE06's by our DFT code for the crystal's own cell, whose atoms were relaxed likewise, but on a k-mesh and with its symmetry kept. That widened the gap by 0.04 eV.", "At each structure's end our DFT code searched for a lower electronic state, with the net spin free. The atoms were held in that search, so it can miss a state that is lower only once they have moved. For the states that count it found none more than 0.03 eV lower.", "With r²SCAN, VASP also relaxed the states that are stable or nearly so in a larger supercell, of 144 atoms whose images lie 12.2 Å apart, and corrected them likewise. That changed their energies by +0.14 eV at +4. HSE06 wasn't run in that cell, and its energies at those charges are given the same changes. Any other charge takes the change of the nearest one that was repeated.", "As the Fermi level rises through the gap, the defect's charge goes from +4 to +3, then +2, then +1, then 0. (+4/+3) is shallow: no deeper state of its electron was found, and a hydrogen-like model with a calculated band mass of 0.63 free-electron masses binds it by roughly 0.067 eV. (+3/+2) is shallow: no deeper state of its electron was found, and a hydrogen-like model with a calculated band mass of 0.63 free-electron masses binds it by roughly 0.038 eV. (+2/+1) is shallow: no deeper state of its electron was found, and a hydrogen-like model with a calculated band mass of 0.63 free-electron masses binds it by roughly 0.017 eV. (+1/0) is shallow: no deeper state of its electron was found, and a hydrogen-like model with a calculated band mass of 0.63 free-electron masses binds it by under 0.01 eV. No negative state was found to be stable in the gap.", "Counting from the valence-band top, the study from r²SCAN's energies, in HSE06's gap of 3.63 eV on r²SCAN's structure, has (+4/+3) shallow, about 0.067 eV from the conduction-band bottom by a hydrogen-like model; (+3/+2) shallow, about 0.038 eV from the conduction-band bottom by a hydrogen-like model; (+2/+1) shallow, about 0.017 eV from the conduction-band bottom by a hydrogen-like model; (+1/0) shallow, under 0.01 eV from the conduction-band bottom by a hydrogen-like model.", "At a charge of +4, it has 5 O at 1.67 to 1.76 Å, and one O atom has moved 0.7 Å towards it.", "The defect's own relaxation in HSE06 gained 0.04 eV at +4, 0.06 eV at +3 and 0.07 eV at +2.", "No run was made at a negative charge, since the search stops where PBEsol shows no level of the defect's own for more electrons, so such a state isn't ruled out.", "These further numbers aren't settled. Another state at a charge of +3 isn't counted, since some of the charge is in a band. If it is counted, then by HSE06's own states, at +4, +3 and +2, (+4/+3) lies 0.37 eV inside the conduction band. The energy of so spread an electron depends on the cell. At its one k-point, the perfect crystal's lowest empty level lies 0.46 eV above the conduction-band bottom, and the electron gains up to 0.16 eV by exchange with itself.", "A shallow level's depth isn't the hybrid's own, since the model takes the mass and permittivity that the study in r²SCAN used. In such a compound of Ti, HSE06's gap may be too wide as well as too narrow, and the levels' depths err with it."], "on DD-RSH-CAM": ["Our DFT code then relaxed the perfect cell and four of the defect's structures in DD-RSH-CAM, on the same lattice. The perfect cell's atoms moved by up to 0.02 Å, which gained 0.19 eV, and the defect's structures were given the same moves beforehand. The valence-band top and the gap of 4.66 eV are DD-RSH-CAM's by our DFT code for the crystal's own cell, whose atoms were relaxed likewise, but on a k-mesh and with its symmetry kept. That widened the gap by 0.09 eV. DD-RSH-CAM's share of exact exchange falls from 100% at short range to 17% at long range, which is the inverse of the crystal's electronic permittivity, and is half way between at 0.3 Å. Where a band edge is made of d levels whose shell isn't full, DD-RSH-CAM's gap can be far too wide: by 1 to 3 eV in the monoxides from MnO to NiO (Liu et al., 2020, J. Phys.: Condens. Matter 32, 015502). In our tests it is 0.7 eV too wide in TiO₂, whose shell is empty, and in LiCoO₂, whose cobalt has no moment, it is 6.5 eV where HSE06 gives 4.2.", "At each structure's end our DFT code searched for a lower electronic state, with the net spin free. The atoms were held in that search, so it can miss a state that is lower only once they have moved. At a charge of +2 the state that counts is that search's, with opposed moments and no net spin, and lies 0.56 eV below the state with no net spin from which the search began, which is part of its gain on relaxing.", "With r²SCAN, VASP also relaxed the states that are stable or nearly so in a larger supercell, of 144 atoms whose images lie 12.2 Å apart, and corrected them likewise. That changed their energies by +0.14 eV at +4. DD-RSH-CAM wasn't run in that cell, and its energies at those charges are given the same changes. Any other charge takes the change of the nearest one that was repeated.", "As the Fermi level rises through the gap, the defect's charge seems to go from +4 to +3, then +2, then +1, then 0. (+4/+3) lies 4.54 eV above the valence-band top and 0.12 eV below the conduction-band bottom. (+3/+2) isn't settled: at a charge of +2, a further electron may well be held like the one before it, but this method can't show by how much. (+2/+1) isn't settled: at a charge of +2, a further electron may well be held like the one before it, but this method can't show by how much. (+1/0) isn't settled: at a charge of +1, a further electron may well be held like the one before it, but this method can't show by how much. It isn't known whether the defect can turn negative.", "Counting from the valence-band top, the study from r²SCAN's energies, in HSE06's gap of 3.6 eV, has (+4/+3) shallow, about 0.067 eV from the conduction-band bottom by a hydrogen-like model; (+3/+2) shallow, about 0.038 eV from the conduction-band bottom by a hydrogen-like model; (+2/+1) shallow, about 0.017 eV from the conduction-band bottom by a hydrogen-like model; (+1/0) shallow, under 0.01 eV from the conduction-band bottom by a hydrogen-like model.", "At a charge of +3, with one unpaired electron and 82% of the atoms' spin on one Ti, it has 5 O at 1.65 to 1.75 Å, and one O atom has moved 0.8 Å towards it. At a charge of +4, it has 5 O at 1.66 to 1.75 Å, and one O atom has moved 0.8 Å towards it.", "The defect's own relaxation in DD-RSH-CAM gained 0.10 eV at +4, 0.64 eV at +3 and 0.68 eV at +2.", "These further numbers aren't settled. By DD-RSH-CAM's own states, at +4, +3 and +2, (+3/+2) lies 1.01 eV inside the conduction band."]}, "run_times": ["HSE06 single point, with a search for lower states, in our DFT code (72 atoms): 349 s on 8 vCPUs (AMD EPYC).", "HSE06 relaxation, with a search for lower states, in our DFT code (72 atoms): 170 s on 8 vCPUs (AMD EPYC).", "HSE06 band edges of the host in our DFT code (6 atoms): 8 s on 16 vCPUs (AMD EPYC).", "HSE06 relaxation of the host's own cell in our DFT code (6 atoms): 70 s on 8 vCPUs (Intel Xeon).", "HSE06 band edges of the host in our DFT code (6 atoms): 18 s on 8 vCPUs (AMD EPYC).", "HSE06 relaxation, with a search for lower states, in our DFT code, 4 runs (73 atoms): 15 to 27 s each on one H200.", "DD-RSH-CAM single point, with a search for lower states, in our DFT code (72 atoms): 396 s on 8 vCPUs (AMD EPYC).", "DD-RSH-CAM relaxation, with a search for lower states, in our DFT code (72 atoms): 197 s on 8 vCPUs (AMD EPYC).", "DD-RSH-CAM band edges of the host in our DFT code (6 atoms): 13 s on 16 vCPUs (AMD EPYC).", "DD-RSH-CAM relaxation of the host's own cell in our DFT code (6 atoms): 35 s on 8 vCPUs (AMD EPYC).", "DD-RSH-CAM band edges of the host in our DFT code (6 atoms): 32 s on 8 vCPUs (AMD EPYC).", "DD-RSH-CAM relaxation, with a search for lower states, in our DFT code, 4 runs (73 atoms): 23 to 74 s each on one H200.", "HSE06 single point of a reference in our DFT code (2 atoms): 11 s on 8 vCPUs (AMD EPYC).", "r²SCAN single point, with a search for lower states, in our DFT code, 2 runs (72 to 73 atoms): 30 to 65 s each on 8 vCPUs (AMD EPYC).", "r²SCAN single point of a reference in our DFT code (2 atoms): 3 s on 8 vCPUs (AMD EPYC)."]}